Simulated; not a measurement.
{"film": "amorphous TiO₂", "guest": "Cu", "charge": "+2", "method": "Plane-wave PAW DFT in our DFT code, at Γ, in fixed periodic cells with one added atom of the guest. Many starts were proposed by a learned potential, and r²SCAN found every structure here, with a cutoff of 330 eV, coarse grids and a held total spin. Energies are single points at those structures, with a free spin and the program's search for lower electronic states, in r²SCAN, r²SCAN+rVV10 and PBEsol at 570 eV, and in HSE06 and DD-PBE0 at 510 eV. (The cutoffs are smooth, and the program's warnings quote their upper ends, 10% higher.) Another method may prefer another site, spin or path than r²SCAN's. DD-PBE0 is PBE0 with 1/ε∞ of exact exchange, here 0.18. A full shell with a wide gap was tested for a magnetic state only in r²SCAN. There is no spin–orbit coupling, and no thermal or zero-point term. A cell's highest filled and lowest empty Kohn–Sham levels are given where they lie at the guest, shifted for its images, which can put them outside the gap.", "cells": "The film is modelled by 6 periodic cells, with no surface, which were chosen from 8 for a low energy and a wide gap. First the learned potential PET-MAD-S 1.6 quenched them from the melt at a median rate of about 50 K/ps, with springs to keep hot anions from pairing. r²SCAN, in an earlier build of our DFT code, then aged each by keeping whichever of over 100 local disturbances lowered it, and r²SCAN+rVV10 relaxed it to zero stress. This record uses 3 of them.", "check_against_measurements": "This film and charge haven't been checked. In the method's main check, which it missed, singly charged ions' barriers in SiO₂ and As₂Se₃ were about a quarter too low. Six looser comparisons were from 56% too low to 31% too high, and four disputed or doubtful measurements were missed by factors of 2 to 9.", "known_errors": "Cells' barriers scatter by a median 21% of their mean. A missed chain leaves a barrier too high, and a missed site too low. Searched twice as hard from another seed, 11 barriers under 2.8 eV moved by a mean of 7% (37% at worst). Higher ones are usually too high: 11 moved by a mean of 12% (39% at worst), mostly downwards. The RPA, at r²SCAN's structures, differed from 113 full shells' barriers by a mean of 4%, and VASP's r²SCAN from 14 barriers by 1%. In cells four times as large, 9 barriers at charge +1 moved by a mean of 1.4%, and 3 other saddles weren't found again. Real films have rarer and deeper traps, and other defects, than a few small cells do.", "film_alone": {"atoms_in_a_cell": {"O": 72, "Ti": 36}, "density_g_per_cm3": 3.83, "r²SCAN_permittivity_at_Γ_as_a_median_of_three_cells": {"static": 33.0, "optical": 5.44}, "gap_at_Γ_eV": {"r²SCAN": 3.01, "r²SCAN+rVV10": 3.01, "PBEsol": 2.63, "HSE06": 4.2, "DD-PBE0": 4.3}}, "definitions": "A cell's barrier is the highest top on the lowest chain of hops found that takes the guest from its lowest site to a site at least 10 Å away, and counts from the lowest site. The search, in r²SCAN, pulled the guest from the low sites in many directions, ran elastic bands between some of them, converged the saddles that mattered, and relaxed to both sides of each. The other methods were run only at the first site and r²SCAN's one or two highest tops, so they can miss their own highest. It's that atom's own barrier, with no field and no other defect. The charge is the whole cell's, and the barrier has no correction for its images. The film's strain energy is that of its atoms as they stand, with the guest taken away, over the untouched film. Its lasting change compares the last site with the first, each emptied and relaxed. Two of the film's atoms count as bonded up to 0.33 Å over their covalent radii's sum, unless both are Si, Ge, B or P and they share two or more N, O or C neighbours. A bond is listed as broken or made only if their distance also changes by over 0.5 Å, and a metal's contacts with metals, Si or Ge aren't listed.", "this_charge's_mean_energy_over_the_stablest_at_mid-gap_eV": {"r²SCAN": 0.0, "HSE06": 0.0}, "mean_barrier_eV": {"r²SCAN": 1.85, "r²SCAN+rVV10": 1.86, "PBEsol": 1.57, "HSE06": 1.87, "DD-PBE0": 1.82}, "methods_spread_percent_of_r²SCAN's": 16, "methods_agree_on_the_cells'_order": true, "rates": {"about": "log₁₀ of the rate a second of such a move, from each method's mean barrier, with an assumed prefactor of 10¹³ a second, no field, and the film and the charge unchanged. An error of 0.2 eV is 1.5 powers of ten at 400 °C.", "100 °C": {"r²SCAN": -12.0, "r²SCAN+rVV10": -12.1, "PBEsol": -8.2, "HSE06": -12.3, "DD-PBE0": -11.6, "r²SCAN's_slowest_and_fastest_cells": [-14.8, -7.8]}, "400 °C": {"r²SCAN": -0.9, "r²SCAN+rVV10": -0.9, "PBEsol": 1.2, "HSE06": -1.0, "DD-PBE0": -0.6, "r²SCAN's_slowest_and_fastest_cells": [-2.4, 1.5]}}, "by_cell": {"cell 1": {"search": "331 pulls and 19 bands met 112 sites and 30 converged saddles, in 10,792 force calls, of which the last 3,993 gained little or nothing.", "barrier_eV": {"r²SCAN": 1.96, "r²SCAN+rVV10": 1.96, "PBEsol": 1.67, "HSE06": 2.07, "DD-PBE0": 1.99}, "r²SCAN": {"lowest_site": {"film's_bonds_changed": "none", "neighbours_Å": "O 1.81, O 1.86, O 1.98, O 2.36", "guest's_Bader_charge_e": 1.21, "cell's_moment_μB": 1.0, "guest's_Hirshfeld_moment_μB": 0.65, "highest_filled_level": {"over_the_film's_valence_edge_eV": 0.06, "share_on_the_guest": 0.31}, "lowest_empty_level": {"over_the_film's_valence_edge_eV": 1.74, "share_on_the_guest": 0.6}, "film's_strain_energy_eV": 1.61, "atoms_within_3.6_Å_of_the_guest_xyz": "O 1.28 -1.02 -0.78; O -1.16 1.21 0.81; O -0.28 1.22 -1.53; O 1.72 1.54 0.48; O -0.48 -0.72 2.64; O -0.92 -2.15 -1.59; O 2.05 -1.08 1.68; Ti -1.93 1.90 -1.11; Ti 0.52 2.93 0.14; Ti -1.73 0.57 2.43; Ti 3.03 0.12 0.41; Ti 0.92 -1.95 -2.42; O 0.33 -3.10 0.98; O -2.01 -2.47 1.09; Ti 2.10 -2.61 0.38; O 1.04 -0.23 -3.27; Ti 1.17 1.71 -2.87; Ti -0.97 -3.41 -0.26"}, "highest_top": {"distance_from_the_lowest_site_Å": 2.4, "film's_bonds_changed_since_then": {"broken": {"Ti–O": 4}, "made": {"Ti–O": 3}}, "neighbours_Å": "O 1.78, O 1.82, O 2.13, O 2.25, O 2.33", "guest's_Bader_charge_e": 1.14, "cell's_moment_μB": 1.0, "guest's_Hirshfeld_moment_μB": 0.59, "highest_filled_level": {"over_the_film's_valence_edge_eV": 0.26, "share_on_the_guest": 0.34}, "lowest_empty_level": {"over_the_film's_valence_edge_eV": 1.81, "share_on_the_guest": 0.54}, "film's_strain_energy_eV": 3.29, "atoms_within_3.6_Å_of_the_guest_xyz": "O 1.42 0.08 1.07; O -1.38 -0.29 -1.15; O -1.02 -1.16 1.47; O 0.61 2.10 -0.54; O 1.41 -0.07 -1.86; Ti -0.22 -0.08 -2.56; Ti 0.45 -0.67 2.49; Ti -2.70 -0.67 0.33; Ti 2.43 1.55 0.05; O -2.60 0.88 1.28; O 0.25 1.06 3.16; O -0.54 1.73 -2.95; O -0.88 2.99 1.53"}, "hops": [{"top_eV": 1.96, "neighbours_at_the_top_Å": "O 1.78, O 1.82, O 2.13, O 2.25, O 2.33", "next_site_eV": 0.01, "neighbours_there_Å": "O 1.91, O 1.92, O 1.95, O 1.98, O 2.40", "guest_moves_Å": 4.0, "film's_largest_move_Å": 1.1, "lesser_sites_passed": 2}, {"top_eV": 1.56, "neighbours_at_the_top_Å": "O 1.85, O 1.87, O 2.07, O 2.13, O 2.35, Ti 2.49", "next_site_eV": 1.31, "neighbours_there_Å": "O 1.83, O 1.87, O 1.93, O 2.08", "guest_moves_Å": 1.9, "film's_largest_move_Å": 0.4}, {"top_eV": 1.55, "neighbours_at_the_top_Å": "O 1.86, O 1.87, O 1.94, O 2.04", "next_site_eV": 0.6, "neighbours_there_Å": "O 1.90, O 1.92, O 1.99, O 2.02, O 2.25", "guest_moves_Å": 1.3, "film's_largest_move_Å": 1.1, "lesser_sites_passed": 2}, {"top_eV": 1.75, "neighbours_at_the_top_Å": "O 1.77, O 1.85, O 1.86", "next_site_eV": 0.66, "neighbours_there_Å": "O 1.94, O 1.99, O 1.99, O 2.04, O 2.10", "guest_moves_Å": 2.5, "film's_largest_move_Å": 0.5}, {"top_eV": 1.06, "neighbours_at_the_top_Å": "O 1.84, O 1.86, O 2.00, O 2.33, O 2.45", "next_site_eV": 0.16, "neighbours_there_Å": "O 1.91, O 1.92, O 2.07, O 2.11", "guest_moves_Å": 2.4, "film's_largest_move_Å": 0.4, "lesser_sites_passed": 1}, {"top_eV": 0.56, "top_is": "the highest point of a pull or a band, as no saddle converged", "neighbours_at_the_top_Å": "O 1.89, O 1.93, O 1.97, O 2.33, O 2.47", "next_site_eV": 0.24, "neighbours_there_Å": "O 1.92, O 1.94, O 2.02, O 2.14, O 2.38, O 2.45", "guest_moves_Å": 2.6, "film's_largest_move_Å": 0.7}], "film's_bonds_changed_at_the_end": {"broken": {"Ti–O": 1}, "made": {"Ti–O": 1}}, "lasting_change_in_the_film_eV": 0.0}}, "cell 2": {"search": "221 pulls and 15 bands met 70 sites and 15 converged saddles, in 6,564 force calls, of which the last 4,152 gained little or nothing.", "barrier_eV": {"r²SCAN": 2.06, "r²SCAN+rVV10": 2.08, "PBEsol": 1.68, "HSE06": 2.07, "DD-PBE0": 2.03}, "r²SCAN": {"lowest_site": {"film's_bonds_changed": "none", "neighbours_Å": "O 1.91, O 1.95, O 2.05, O 2.10, O 2.45", "guest's_Bader_charge_e": 1.27, "cell's_moment_μB": 1.0, "guest's_Hirshfeld_moment_μB": 0.67, "highest_filled_level": {"over_the_film's_valence_edge_eV": 0.1, "share_on_the_guest": 0.54}, "lowest_empty_level": {"over_the_film's_valence_edge_eV": 1.88, "share_on_the_guest": 0.6}, "film's_strain_energy_eV": 1.69, "atoms_within_3.6_Å_of_the_guest_xyz": "O -0.41 -0.63 -1.76; O 0.34 0.71 1.79; O 1.05 -1.75 0.15; O -0.19 2.05 -0.43; O -1.81 -0.86 1.41; O 2.00 0.44 -1.68; O 2.77 0.15 0.65; Ti -0.21 2.68 1.29; Ti 2.77 -1.22 -0.66; Ti 1.03 -0.50 -2.97; O -1.39 -2.83 -0.67; Ti -1.67 0.26 2.80; Ti 2.17 0.46 2.42; O -1.95 1.96 1.85; Ti -0.55 2.44 -2.29; Ti 0.32 -3.41 0.21; O -2.05 1.35 -2.42; Ti -1.49 -2.14 -2.37"}, "highest_top": {"distance_from_the_lowest_site_Å": 2.8, "film's_bonds_changed_since_then": "none", "neighbours_Å": "O 1.81, O 1.84, O 1.87", "guest's_Bader_charge_e": 1.13, "cell's_moment_μB": 1.0, "guest's_Hirshfeld_moment_μB": 0.58, "lowest_empty_level": {"over_the_film's_valence_edge_eV": 1.09, "share_on_the_guest": 0.53}, "film's_strain_energy_eV": 1.97, "atoms_within_3.6_Å_of_the_guest_xyz": "O 0.16 1.67 -0.67; O 1.71 -0.62 -0.29; O -0.78 -1.60 -0.58; Ti -1.58 2.03 -0.22; Ti 0.87 -2.33 -0.78; O -2.44 0.42 -0.93; O -1.94 1.28 1.47; Ti -2.61 -1.24 0.09; O 0.91 -2.81 0.99; O 0.40 -0.74 3.05; O -1.96 -1.90 1.73; Ti 1.85 2.72 -0.62; O 2.06 2.42 1.20; Ti 3.24 -0.42 -1.33"}, "hops": [{"top_eV": 0.89, "neighbours_at_the_top_Å": "O 1.86, O 1.97, O 2.07, O 2.29", "next_site_eV": 0.54, "neighbours_there_Å": "O 1.94, O 1.99, O 2.02, O 2.02", "guest_moves_Å": 1.9, "film's_largest_move_Å": 0.6, "lesser_sites_passed": 1}, {"top_eV": 2.06, "neighbours_at_the_top_Å": "O 1.81, O 1.84, O 1.87", "next_site_eV": 0.83, "neighbours_there_Å": "O 1.81, O 1.88, O 1.95, O 2.24", "guest_moves_Å": 3.3, "film's_largest_move_Å": 0.7, "lesser_sites_passed": 1}, {"top_eV": 1.68, "top_is": "the highest point of a pull or a band, as no saddle converged", "neighbours_at_the_top_Å": "O 1.78, O 1.81, O 1.96", "next_site_eV": 0.53, "neighbours_there_Å": "O 1.94, O 1.95, O 1.96, O 2.13, O 2.28", "guest_moves_Å": 3.3, "film's_largest_move_Å": 0.5}, {"top_eV": 1.83, "neighbours_at_the_top_Å": "O 1.84, O 1.84, O 2.15, O 2.24, O 2.42", "next_site_eV": 1.2, "neighbours_there_Å": "O 1.86, O 1.87, O 1.97, O 2.35, O 2.55", "guest_moves_Å": 3.8, "film's_largest_move_Å": 0.6, "lesser_sites_passed": 1}, {"top_eV": 1.6, "top_is": "the highest point of a pull or a band, as no saddle converged", "neighbours_at_the_top_Å": "O 1.92, O 1.94, O 1.98, O 2.39, O 2.48", "next_site_eV": 1.26, "neighbours_there_Å": "O 1.92, O 1.96, O 1.96, O 2.14, O 2.44", "guest_moves_Å": 1.7, "film's_largest_move_Å": 0.6, "lesser_sites_passed": 1}], "film's_bonds_changed_at_the_end": {"broken": {"Ti–O": 2}, "made": {"Ti–O": 2}}, "lasting_change_in_the_film_eV": 0.0}}, "cell 3": {"search": "281 pulls and 25 bands met 100 sites and 19 converged saddles, in 8,667 force calls, of which the last 3,853 gained little or nothing.", "barrier_eV": {"r²SCAN": 1.54, "r²SCAN+rVV10": 1.55, "PBEsol": 1.35, "HSE06": 1.46, "DD-PBE0": 1.45}, "r²SCAN": {"lowest_site": {"film's_bonds_changed": "none", "neighbours_Å": "O 1.94, O 1.96, O 1.99, O 2.00, O 2.13", "guest's_Bader_charge_e": 1.23, "cell's_moment_μB": 1.0, "guest's_Hirshfeld_moment_μB": 0.64, "highest_filled_level": {"over_the_film's_valence_edge_eV": 0.29, "share_on_the_guest": 0.54}, "lowest_empty_level": {"over_the_film's_valence_edge_eV": 1.92, "share_on_the_guest": 0.57}, "film's_strain_energy_eV": 1.59, "atoms_within_3.6_Å_of_the_guest_xyz": "O 0.04 -1.13 -1.57; O -0.50 1.55 1.09; O 1.28 1.27 -0.83; O -1.98 -0.24 -0.11; O 1.79 -1.04 0.52; O -1.15 -0.53 2.44; Ti -1.77 -0.41 -2.07; O -1.03 -2.58 0.38; Ti 2.81 0.36 0.01; Ti -1.99 2.02 0.04; O -1.67 1.58 -1.82; Ti -2.25 -1.50 1.36; Ti 0.06 -3.12 -1.10; Ti 1.03 3.02 -1.07; Ti -1.05 1.49 2.93; O 1.85 -0.19 2.92; O 2.67 1.79 1.30"}, "highest_top": {"distance_from_the_lowest_site_Å": 10.1, "film's_bonds_changed_since_then": {"broken": {"Ti–O": 2}, "made": {"Ti–O": 3}}, "neighbours_Å": "O 1.83, O 1.90, O 2.05, O 2.07", "guest's_Bader_charge_e": 1.18, "cell's_moment_μB": 1.0, "guest's_Hirshfeld_moment_μB": 0.63, "highest_filled_level": {"over_the_film's_valence_edge_eV": -0.07, "share_on_the_guest": 0.23}, "lowest_empty_level": {"over_the_film's_valence_edge_eV": 1.62, "share_on_the_guest": 0.58}, "film's_strain_energy_eV": 2.64, "atoms_within_3.6_Å_of_the_guest_xyz": "O -1.65 -0.65 0.47; O 1.56 0.13 -1.07; O -0.81 1.86 0.33; O 0.66 -1.95 0.23; Ti -0.96 -2.18 1.26; O 1.88 2.07 1.02; Ti -1.36 1.84 -1.91; Ti 2.86 0.89 0.16; O -0.25 -1.35 2.72; O -0.27 0.85 -2.93; Ti 1.51 -2.12 -1.62; O 2.67 -0.53 1.47; O -0.06 -1.96 -2.59; O 0.29 2.84 -1.58; Ti 1.49 1.63 -2.49; O -2.89 1.04 -1.37; Ti 0.52 3.39 0.27; Ti -2.16 2.14 1.65; O -1.93 -2.80 -0.77"}, "hops": [{"top_eV": 1.51, "neighbours_at_the_top_Å": "O 1.81, O 1.89, O 1.99, O 2.29, O 2.37, O 2.44, Ti 2.54", "next_site_eV": 1.15, "neighbours_there_Å": "O 1.78, O 1.88, O 1.91, O 1.96", "guest_moves_Å": 2.3, "film's_largest_move_Å": 0.4, "lesser_sites_passed": 1}, {"top_eV": 1.51, "neighbours_at_the_top_Å": "O 1.82, O 1.93, O 1.95, O 2.03, O 2.38", "next_site_eV": 0.97, "neighbours_there_Å": "O 1.91, O 1.94, O 1.96, O 2.08, O 2.56", "guest_moves_Å": 1.6, "film's_largest_move_Å": 0.6}, {"top_eV": 1.29, "neighbours_at_the_top_Å": "O 1.86, O 2.01, O 2.07, O 2.34", "next_site_eV": 1.0, "neighbours_there_Å": "O 1.83, O 1.91, O 2.02, O 2.22", "guest_moves_Å": 1.7, "film's_largest_move_Å": 0.6, "lesser_sites_passed": 3}, {"top_eV": 1.3, "neighbours_at_the_top_Å": "O 1.85, O 1.89, O 1.99, O 2.28, O 2.33, Ti 2.58", "next_site_eV": 0.12, "neighbours_there_Å": "O 1.90, O 1.92, O 1.95, O 1.98, O 2.37", "guest_moves_Å": 3.4, "film's_largest_move_Å": 0.3, "lesser_sites_passed": 3}, {"top_eV": 1.36, "neighbours_at_the_top_Å": "O 1.82, O 1.83, O 2.00, O 2.40", "next_site_eV": 0.61, "neighbours_there_Å": "O 1.90, O 1.90, O 1.93, O 1.96, O 2.43", "guest_moves_Å": 3.7, "film's_largest_move_Å": 1.3, "lesser_sites_passed": 2}, {"top_eV": 1.54, "neighbours_at_the_top_Å": "O 1.83, O 1.90, O 2.05, O 2.07", "next_site_eV": 1.15, "neighbours_there_Å": "O 1.83, O 1.92, O 1.99, O 2.19", "guest_moves_Å": 3.0, "film's_largest_move_Å": 1.0, "lesser_sites_passed": 4}], "film's_bonds_changed_at_the_end": {"broken": {"Ti–O": 4}, "made": {"Ti–O": 4}}, "lasting_change_in_the_film_eV": 0.61}}}, "doubts": ["Some of these results are doubtful; see the notes after them."], "notes_on_the_results": {"doubts": ["In cell 3 the guest leaves the film damaged, so a lower way probably exists, which may be a collective one."]}, "run_times": ["further relaxations at one charge, in r²SCAN at the searches' cutoff, in our DFT code, 3 runs (109 atoms): 101 to 112 s each on one H200.", "a stretch of the search for hops, in r²SCAN at the searches' cutoff, in our DFT code, 3 runs (109 atoms): 1,428 to 2,034 s each on one H200.", "bands that could complete a lower chain, in r²SCAN at the searches' cutoff, in our DFT code, 3 runs (109 atoms): 76 to 82 s each on one H100.", "a stretch of the search for hops, in r²SCAN at the searches' cutoff, in our DFT code (109 atoms): 825 s on one H100.", "single points in r²SCAN, with the search for lower states, in our DFT code, 10 runs (108 to 109 atoms): 101 to 584 s each on 8 vCPUs (AMD EPYC, AMD EPYC 9755).", "single points in r²SCAN, then r²SCAN+rVV10, then PBEsol, with the search for lower states, in our DFT code, 7 runs (109 atoms): 201 to 303 s each on 8 vCPUs (AMD EPYC, AMD EPYC 9755, Intel Xeon).", "single points in HSE06, then DD-PBE0, with the search for lower states, in our DFT code, 6 runs (109 atoms): 26 to 39 s each on one H200.", "single points in HSE06, then DD-PBE0, with the search for lower states, in our DFT code (109 atoms): 25 s on one H100.", "relaxations of the film with the guest taken out, in r²SCAN at the searches' cutoff, in our DFT code, 3 runs (108 atoms): 218 to 418 s each on 4 vCPUs (AMD EPYC, AMD EPYC 9755)."]}